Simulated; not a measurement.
{"formula": "Pt3Ag7", "space_group": "Amm2", "property": "relaxed structure and formation energy", "method": {"name": "r²SCAN", "program": "our DFT code", "known_error": "On alloys and other crystals with few anions or none in our tests, it missed measured formation enthalpies by 0.05 eV per atom and volumes by 1.5% on average. Its competing phases and elements may have used any of our builds. Put on one zero, their energies agreed within 0.13 meV per atom in nine of ten, but about one magnetic run in fifty ended in another state."}, "notes": ["A learned potential took the relaxation's first steps, and DFT finished it. No distortion of lower symmetry was looked for, except any that an order of spins or orbitals brings, so the crystal may be unstable against one.", "The values with spin–orbit coupling rest on a further run, with no atom moved. All the others leave it out. In our tests on six compounds, our DFT code and VASP differed by 0.01 eV per atom on average in the coupling's effect on the formation energy.", "The hull is built from a list of measured and predicted phases of these elements, in the same method. Most of those were relaxed by a learned potential and then loosely by DFT, which in a few left the potential's cell as it was.", "In our tests the cohesive energies of 22 transition metals missed by 0.4 eV per atom on average, and a compound carries its elements' errors in proportion.", "The states at the Fermi level are averaged over about 0.1 eV.", "A label such as Pt1 counts that element's sites, in the structure's order.", "The formation energy is relative to fcc Pt and fcc Ag."], "structure": {"cell": {"a": 4.087, "b": 4.084, "c": 19.827}, "sites": [["Pt", "2a", 0, 0, 0], ["Pt", "2a", 0, 0, 0.4026], ["Pt", "2b", 0.5, 0, 0.0979], ["Ag", "2a", 0, 0, 0.1988], ["Ag", "2a", 0, 0, 0.5988], ["Ag", "2a", 0, 0, 0.8021], ["Ag", "2b", 0.5, 0, 0.3018], ["Ag", "2b", 0.5, 0, 0.5004], ["Ag", "2b", 0.5, 0, 0.698], ["Ag", "2b", 0.5, 0, 0.9015]], "relaxed_in": "r²SCAN", "before_relaxation": {"source": "a calculated one from the Alexandria database", "space_group": "Amm2", "cell": {"a": 4.125, "b": 4.097, "c": 20.203}, "sites": [["Pt", "2a", 0, 0, 0], ["Pt", "2a", 0, 0, 0.4028], ["Pt", "2b", 0.5, 0, 0.0971], ["Ag", "2a", 0, 0, 0.1982], ["Ag", "2a", 0, 0, 0.5981], ["Ag", "2a", 0, 0, 0.8022], ["Ag", "2b", 0.5, 0, 0.3021], ["Ag", "2b", 0.5, 0, 0.5], ["Ag", "2b", 0.5, 0, 0.6974], ["Ag", "2b", 0.5, 0, 0.9018]]}}, "values": {"formation_energy_eV_per_atom": 0.001, "energy_above_hull_meV_per_atom": 53, "cohesive_energy_eV_per_atom": 3.71, "band_gap_eV": 0.0, "states_at_fermi_level_per_eV_per_atom": 0.29, "unenhanced_sommerfeld_coefficient_mJ_per_K2_per_mol_of_atoms": 0.68, "density_g_per_cm3": 13.45, "volume_Å3_per_atom": 16.55, "magnetic_order": "none", "formation_energy_with_spin_orbit_eV_per_atom": 0.016, "band_gap_with_spin_orbit_eV": 0.0, "states_at_fermi_level_with_spin_orbit_per_eV_per_atom": 0.32, "dimensions_of_bonding": 3, "is_polar": true, "nearest_neighbours_Å": {"Pt–Ag": 2.81, "Pt–Pt": 2.81, "Ag–Ag": 2.82}, "neighbours": {"Pt1": "4 Pt (2 at 2.81 and 2 at 2.82 Å) and 8 Ag (4 at 2.83 and 4 at 2.89 Å) [cuboctahedron]", "Pt2 and Pt3": "2 Pt at 2.81 to 2.82 Å and 10 Ag at 2.81 to 2.89 Å [cuboctahedron]", "Ag1, Ag3, Ag4 and Ag6": "10 Ag at 2.84 to 2.90 Å and 2 Pt at 2.85 to 2.86 Å [cuboctahedron]", "Ag2 and Ag7": "6 Ag at 2.82 to 2.85 Å and 6 Pt at 2.83 to 2.89 Å [cuboctahedron]", "Ag5": "8 Pt (2 at 2.81, 2 at 2.82 and 4 at 2.89 Å) and 4 Ag (2 at 2.82 and 2 at 2.83 Å) [cuboctahedron]"}, "lowest_mixture_of_other_formulas": [{"formula": "PtAg2", "space_group": "P-3m1", "share_of_atoms": 0.84, "formation_energy_eV_per_atom": -0.057, "structure_is_from": "Alexandria"}, {"formula": "PtAg7", "space_group": "Fm-3m", "share_of_atoms": 0.16, "formation_energy_eV_per_atom": -0.026, "structure_is_from": "Alexandria"}], "energy_above_that_mixture_meV_per_atom": 53}, "notes_on_the_results": {"notes": ["Another structure of this formula, one from Alexandria in space group C2/m, lies 9 meV per atom below the crystal. That structure has a formation energy of −0.008 eV per atom and 16.5 Å³ per atom, and is listed with 10 atoms in its primitive cell. On its own mesh of k-points, that structure's gap is zero in r²SCAN.", "No lower state came from starting with parallel spins."]}, "run_times": {"relaxation_and_ground_state": ["The learned potential PET-MAD, first guess at the structure, which DFT may not use (10 atoms): 19 s on 4 vCPUs (AMD EPYC).", "Our DFT code, r²SCAN single point, 5 runs (10 atoms): from 9 s (243 k-points, light settings) to 38 s (560 k-points) on 4 vCPUs (AMD EPYC), summing to 1.7 min.", "Our DFT code, r²SCAN relaxation, 2 runs (10 atoms): 12 s (560 k-points, 4 steps) and 15 s (270 k-points, 6 steps) on 16 vCPUs.", "Our DFT code, r²SCAN single point with band energies (10 atoms, 320 k-points, bands at 254 k-points): 84 s on 16 vCPUs (Intel Xeon).", "Our DFT code, r²SCAN single point with density of states (10 atoms, 100 k-points, 800-point k-mesh for the density of states): 8 s on 16 vCPUs (AMD EPYC).", "Our DFT code, r²SCAN+SOC single point with density of states (10 atoms, 100 k-points, 800-point k-mesh for the density of states): 25 s on 16 vCPUs (AMD EPYC).", "Together these used 46 vCPU-minutes."]}}